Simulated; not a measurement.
{"formula": "Ag6ClF5", "space_group": "C2/m", "property": "electric field gradients and quadrupole couplings", "method": {"name": "r²SCAN", "program": "dft", "known_error": "In our tests on 74 crystals, 83 quadrupole couplings of various elements lay typically 10% from the measured ones, and within 25% four times in five, though small ones can be far off."}, "notes": ["The gradients are for atoms at rest. Vzz is the tensor's principal value of largest size. A coupling is the size of eQVzz/h, for the isotope's tabulated quadrupole moment Q (Stone, IAEA, INDC(NDS)-0833, 2021). A site's number counts its element's sites in the structure's order.", "The remaining notes are on the crystal's structure and ground state.", "r²SCAN puts Cu's and Ag's filled d levels too high, so such a compound's gap is typically 1 to 2 eV too narrow, and can close."], "caution": "Some of these results are doubtful; see the notes after them.", "structure": {"cell": {"a": 5.568, "b": 11.22, "c": 6.437, "beta": 113.02}, "sites": [["Ag", "4i", 0.288, 0, 0.7547], ["Ag", "8j", 0.2238, 0.3219, 0.7323], ["Cl", "2a", 0, 0, 0], ["F", "2d", 0, 0.5, 0.5], ["F", "4g", 0, 0.3243, 0], ["F", "4h", 0, 0.1561, 0.5]], "relaxed_in": "r²SCAN", "starting_structure": "a calculated one from the Alexandria database"}, "values": {"sites": {"Ag1": {"Vzz_1e21_V_per_m2": 3.39, "asymmetry": 0.71}, "Ag2": {"Vzz_1e21_V_per_m2": 4.07, "asymmetry": 0.27}, "Cl": {"Vzz_1e21_V_per_m2": -1.45, "asymmetry": 0.26, "Vzz_axis": "at 75° to its shortest bond (to Ag)", "isotope": "35Cl", "quadrupole_coupling_size_MHz": 2.86, "highest_NQR_line_MHz": 1.45}, "F1": {"Vzz_1e21_V_per_m2": -4.9, "asymmetry": 0.19}, "F2": {"Vzz_1e21_V_per_m2": -2.92, "asymmetry": 0.85}, "F3": {"Vzz_1e21_V_per_m2": 2.1, "asymmetry": 0.25}}}, "ground_state": {"method": "r²SCAN", "program": "dft", "energy_above_hull_meV_per_atom": 6, "magnetic_order": "none"}, "notes_on_the_results": {"notes": ["By Löwdin's projections, Cl's p orbital along the axis of Vzz holds 1.85 electrons, and the two across it 1.84 each on average. These counts move charge from anions to cations, so they compare only between sites with like neighbours, and to about 0.03 electron. In our tests an imbalance of under 0.2 electron followed the gradient poorly.", "Where the asymmetry is near 1, Vzz's sign and axis say little."]}, "run_times": {"this_property": ["r²SCAN single point with electric field gradients (12 atoms, 240 k-points): 40 s on 4 vCPUs (Intel Xeon).", "r²SCAN single point (12 atoms, 240 k-points): 29 s on 4 vCPUs (Intel Xeon).", "Together these used 4.6 vCPU-minutes."]}}